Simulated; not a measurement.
{"formula": "CaZn3Al2", "space_group": "Cmcm", "property": "optical response and colour of a metal", "method": {"name": "r²SCAN", "program": "dft", "known_error": "In our tests on 21 metals, its reflectance near 633 nm missed the measured one by 4 percentage points in the median, but by 19 to 28 in copper, TiN and AuAl₂, and in an earlier test by 38 in VN."}, "notes": ["The spectrum is that of independent particles, without local fields or spin–orbit coupling. The free electrons' damping isn't calculated, but taken as 0.1 eV. The transitions between bands are smeared by 0.1 eV, and their lifetimes, which would smooth peaks and dips, are left out.", "A reflectance is a flat surface's at normal incidence, and the colour is that of its mirror reflection in daylight. They and ε are means over polarisations. The film is free-standing and has that mean ε, and the sunlight is AM1.5G. The sphere is far smaller than the wavelength, and a value for a range is a mean over photon energy.", "The lowest plasmon is taken as the first energy at which ε₁ rises through zero with an ε₂ under 2, or under 5 if that zero is sharp. The strongest peak of energy loss can lie far higher. Over 8 eV ε₁ often grazes zero, so the plasmon can be many eV wide, and another zero could have counted. Its energy hasn't been tested against measurement."], "values": {"unscreened_plasma_energy_of_free_electrons_eV": 4.23, "least_unscreened_plasma_energy_over_polarisations_eV": 2.73, "polarisation_of_plasmon_and_onset": "along c", "lowest_plasmon_eV": 12.49, "interband_onset_eV": null, "reflectance_percent": {"450 nm": 73, "550 nm": 70, "633 nm": 68, "650 nm": 67}, "permittivity_at_633_nm": {"ε1": -6.6, "ε2": 43}, "interband_ε2": {"0.5 eV": 34, "0.75 eV": 38, "1 eV": 36, "1.25 eV": 39, "1.5 eV": 48, "2 eV": 42, "3 eV": 15, "5 eV": 4.2}, "plasmonic_quality_−ε1/ε2_at_633_nm": 0.15, "colour_CIELAB": {"L*": 87, "a*": -1, "b*": -2, "C*": 2}, "sunlight_absorbed_by_an_opaque_piece_percent": 33, "daylight_through_a_10_nm_film_percent": 10, "width_of_hyperbolic_range_eV": 0.0, "absorption_of_a_small_sphere_in_water_um2_per_um3": {"400 to 700 nm": 8.1, "700 to 1350 nm": 2.8}, "mean_interband_ε2_from_800_to_2500_nm": 39}, "structure": {"cell": {"a": 9.768, "b": 8.266, "c": 5.486}, "sites": [["Ca", "4c", 0, 0.1754, 0.25], ["Zn", "4c", 0, 0.5549, 0.25], ["Zn", "8g", 0.153, 0.7901, 0.25], ["Al", "8e", 0.2807, 0, 0]], "relaxed_in": "r²SCAN", "starting_structure": "a calculated one from the Alexandria database"}, "ground_state": {"method": "r²SCAN", "program": "dft", "energy_above_hull_meV_per_atom": 78, "magnetic_order": "none"}, "notes_on_the_results": {"notes": ["The free electrons' plasma energy is 4.23 eV (2.7 along a, 4.5 along b and 5.1 along c). The plasmon is given for light polarised along c, where the crystal conducts best. That polarisation's ε₁ first rises through zero at 0.98 eV, but with an ε₂ of 50 that is too damped to count as a plasmon. The lowest zero that is sharp, or has little loss, is the plasmon at 12.49 eV.", "Up to 8 eV, the mean ε₂ of the transitions between bands has a local peak of 51 at 1.6 eV. For light polarised along c, the ε₂ of the transitions between bands is already over 1 at 0.3 eV, the lowest energy that is looked at, so no onset is given. A clear window, in which it stays under 1 just above the plasmon, is looked for only where the plasmon lies under 5 eV.", "At 633 nm, by axis, ε is −3.5 + 44i along a, 0.75 + 42i along b and −17 + 44i along c. Depending on the polarisation, it reflects 67% along a, 64% along b and 72% along c, a contrast of 8 points.", "The absorption of a small sphere of it in water has no strong, clear peak between 0.5 and 5 eV, but rises to 99 μm² per μm³ by 5 eV. The sphere's plasmon needs ε₁ near −3.5 and a small ε₂.", "From 0.39 eV to 0.97 eV, ε₁ is negative for one polarisation and positive for another, and that is the widest of several such stretches. But to count as hyperbolic it has to be larger in size than ε₂ in both, and no such range is 0.05 eV wide. Within that stretch it comes nearest at 0.50 eV, where ε is 18 + 24i along a, −39 + 51i along b and −47 + 68i along c."]}, "run_times": {"this_property": ["r²SCAN single point with independent-particle optics (12 atoms, 288 k-points, 144-point k-mesh for the optics, 128 bands, k·p interpolation between the k-points): 1.8 min on 4 vCPUs (AMD EPYC)."]}}